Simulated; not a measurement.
{"formula": "PaPu6O12", "space_group": "R-3", "property": "plasma frequency and Fermi velocity", "method": {"name": "r²SCAN+U (U = 1 eV on Pu)", "program": "The DFT code and BoltzTraP2 26.3.1", "known_error": "In our tests on 28 metals, its plasma frequencies missed the measured ones by 13% in the median and were mostly too high, most of all in the magnets Fe and FeSn, at 1.7 and 2.6 times the measured."}, "notes": ["BoltzTraP2 interpolated the bands from 376 irreducible k-points. The sums over the Fermi surface are at 300 K, without spin–orbit coupling. The plasma frequency is Drude's, unscreened. All electrons are taken to have one mean free path λ, which isn't calculated. Correlations that make electrons heavier are left out.", "In reality an actinide's 5f bands are much changed by spin–orbit coupling and by correlation, which are left out, so these figures are only a rough guide wherever those bands reach the Fermi level.", "These figures depend on the U, and this method can leave a real Mott insulator metallic.", "These are the figures of the magnetic order that is given, and can change much with that order.", "The remaining notes are on the crystal's structure and ground state.", "Few compounds of Pa have been made, so a missing competing phase is likelier than usual.", "r²SCAN+U can choose the wrong magnetic order, or give one to a crystal that really has none."], "caution": "Some of these results are doubtful; see the notes after them.", "values": {"plasma_frequency_eV": 0.26, "rms_fermi_velocity_1e5_m_per_s": 0.24, "resistivity_times_mean_free_path_1e-16_ohm_m2": 197, "lowest_plasma_frequency_eV": 0.17, "highest_plasma_frequency_eV": 0.37, "resistivity_times_mean_free_path_along_best_axis_1e-16_ohm_m2": 103, "resistivity_times_mean_free_path_along_worst_axis_1e-16_ohm_m2": 367, "spin_polarisation_of_current_percent": 100}, "structure": {"cell": {"a": 10.262, "c": 9.671}, "sites": [["Pa", "3a", 0, 0, 0], ["Pu", "18f", 0.0444, 0.2533, 0.6504], ["O", "18f", 0.0349, 0.2237, 0.4008], ["O", "18f", 0.0396, 0.2031, 0.891]], "relaxed_in": "r²SCAN+U (U = 1 eV on Pu)", "starting_structure": "a calculated one from the Alexandria database"}, "ground_state": {"method": "r²SCAN+U", "program": "dft", "energy_above_hull_meV_per_atom": 1, "magnetic_order": "ferromagnetic"}, "notes_on_the_results": {"notes": ["The plasma frequency is 0.17 eV in the ab plane and 0.37 along c, with a root mean square of 0.26.", "The resistivity times λ is 367 × 10⁻¹⁶ Ω m² in the ab plane and 103 along c, with a harmonic mean of 197.", "The mean plasma frequency is 0.26 eV for the majority spin and 0.00 eV for the minority spin, which add in squares. In these sums the two spins have 0.67 and 0.00 states per eV and atom. With one relaxation time, the current's spin polarisation is 100%, in favour of the majority spin.", "A plasma frequency under 0.2 eV may be mostly the k-mesh's noise.", "The remaining notes are on the crystal's structure and ground state.", "The ground state's moments on plutonium are the spins alone, without the orbital moments that spin–orbit coupling brings. The real moments on plutonium, and their order, may be quite different, or they may vanish.", "An order of the f orbitals shifts atoms by up to 0.03 Å, which is averaged out in the structure that is given.", "The ground state's Fermi level lies less than 0.1 eV below a gap of about 0.8 eV, with 1 hole between them for every 19 atoms. r²SCAN puts the filled 5f levels of protactinium too high and the empty ones too low, which can close a gap, and then makes its magnetic order unreliable. Such salts are usually insulators, so the real crystal may well have a gap.", "Spin–orbit coupling takes the ground state's density of states at the Fermi level from 0.63 to 0.76 per eV per atom."]}, "run_times": {"this_property": ["r²SCAN+U single point with band energies, 5 runs (19 atoms, 320 k-points, spin-polarised): from 6.0 min (bands at 50 k-points) to 22 min (bands at 376 k-points) on 16 vCPUs (Intel Xeon), summing to 59 min.", "BoltzTraP2, band interpolation and Boltzmann transport, 3 runs (19 atoms, 8 bands): from 4 s (138 irreducible k-points) to 5 s (50 irreducible k-points) on 4 vCPUs (AMD EPYC), summing to 13 s.", "Together these used 16 vCPU-hours."]}}